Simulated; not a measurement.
{"formula": "NiFe2O4", "space_group": "Imma", "property": "the elastic constants, and the bulk, shear and Young's moduli", "method": {"name": "small strains, starting from the crystal as relaxed in optB88-vdW", "program": "VASP 6.6.1", "run_in": "optB88-vdW", "as_run": ["VASP strained the relaxed crystal, in optB88-vdW."], "by_quantity": ["elastic constant C₁₁, elastic constant C₁₂, elastic constant C₁₃, elastic constant C₃₃, elastic constant C₄₄, elastic constant C₆₆: optB88-vdW; in the model cell's axes, which needn't be the real crystal's"], "in_general": "The cell is strained slightly along each independent direction, its atoms are relaxed, and the elastic constants are read from the stresses, in the ground state's own method and magnetic order. The moduli are Hill's means for a dense polycrystal at 0 K. They say how a perfect crystal gives at first, and nothing of when it yields or breaks. Our DFT code, VASP or ABINIT gives the forces and stresses, and our own scripts fit the constants to them. Outside our DFT code they also relax the atoms, and they correct VASP's stress for its cutoff.", "caveats": ["The ground state's runs didn't search the filling of the open d or f shell, so a state of lower energy, perhaps with a gap, may have been missed.", "The real crystal is a cubic inverse spinel, with Ni and Fe mixed on the octahedral sites. This is an ordered model of it, in Imma, whose a and b axes lie at 45° to the cube's."]}, "notes": ["VASP strained the relaxed crystal, in optB88-vdW."], "values": {"bulk_modulus_in_GPa": 179, "shear_modulus_in_GPa": 61, "Young's_modulus_in_GPa": 165}, "structure": {"cell": {"a": 5.868, "b": 5.913, "c": 8.266}, "sites": [["Ni", "4a", 0, 0, 0], ["Fe", "4c", 0.25, 0.25, 0.25], ["Fe", "4e", 0, 0.25, 0.6239], ["O", "8h", 0, 0.0112, 0.2481], ["O", "8i", 0.24, 0.25, 0.0075]], "relaxed_in": "optB88-vdW", "starting_structure": "a calculated one from the Materials Project"}, "notes_on_the_results": {"notes": ["Elastic constants in GPa (atoms relaxed under strains of about 2%, x along a and y in the plane of a and b): C₁₁ = 263, C₁₂ = 122, C₁₃ = 136, C₂₂ = 277, C₂₃ = 153, C₃₃ = 248, C₄₄ = 65.8, C₅₅ = 65.9, C₆₆ = 51.9.", "A polycrystal, by Hill's mean: bulk modulus 179 GPa, shear modulus 61.3 GPa, Young's modulus 165 GPa, Poisson's ratio 0.35."]}, "run_times": {"this_calculation": ["The learned potential PET-OMat, finite-difference Hessian to precondition DFT's relaxation, 7 runs (14 atoms): 10 to 11 s each on 4 vCPUs (Intel Xeon), summing to 71 s.", "VASP, optB88-vdW relaxation in a fixed cell for the elastic constants, 7 runs (14 atoms, 10×10×10 k-mesh, spin-polarised): from 28 min (2 steps) to 2.2 h (5 steps) on 16 vCPUs, summing to 12 h.", "Together these used 186 vCPU-hours."]}}